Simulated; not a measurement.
{"formula": "Ti5Rh4Cu", "space_group": "P4/mmm", "property": "orbital make-up of the electronic states", "method": {"name": "r²SCAN, with Löwdin's projections of the states", "program": "our DFT code", "known_error": "In our tests on 61 crystals, our DFT code and VASP agreed within 0.05 eV on a centre and 1 point on a share nine times in ten, but another choice of orbitals often changes a share by 10 to 60% of itself, and typically moves a centre by 0.1 eV, or by 0.3 for an early metal's d and 0.7 for a metal's p."}, "notes": ["Our DFT code projects the states on free atoms' orbitals, made orthogonal by Löwdin's method, and our own script averages over energy, so counts and shares are approximate.", "A shell's centre is the mean energy of the middle 80% of its filled states, over all its element's atoms, and its marks are the means around their 10% and 90% points. Its count includes its share of the bonds, so a formally empty shell has one too.", "Energies are from the Fermi level, and states are counted down to −12 eV, or −17 for Ti 3d. A shell may have gaps between its marks, so its centre is a mean and needn't be a level. Weight in a distant band can pull a mark far out, and the centre too.", "Densities of states are of both spins, and are converged to about 5%, except beside narrow peaks and in dips. Those at the Fermi level are averaged over about 0.1 eV, so beside a steep edge they take in its tail.", "The rest of the states lies in shells that aren't named, such as most elements' outer s, or in no orbital, as between the atoms. Most metals' empty p shells aren't projected on, so their neighbours' counts and shares take in part of that weight."], "caution": "The crystal's structure or ground state is in some doubt; see the notes after the results.", "values": {"filled_shells": {"Ti 3d": {"electrons_per_atom": 2.8, "centre_eV": -2.61, "lower_mark_eV": -4.9, "upper_mark_eV": -0.3}, "Rh 4d": {"electrons_per_atom": 8.3, "centre_eV": -3.66, "lower_mark_eV": -5.1, "upper_mark_eV": -2.0}, "Cu 3d": {"electrons_per_atom": 9.6, "centre_eV": -3.48, "lower_mark_eV": -4.2, "upper_mark_eV": -2.4}}, "states_at_the_fermi_level_per_eV_per_atom": 0.98, "mean_states_per_eV_per_atom_in_ranges_from_the_fermi_level": {"−1.5 to 0 eV": 0.56, "−0.3 to 0 eV": 0.87, "0 to 0.3 eV": 1.39, "0 to 1.5 eV": 1.65}, "shares_at_the_fermi_level_percent": {"Ti 3d": 59, "Rh 4d": 31, "Cu 3d": 1, "the rest": 10}, "states_at_the_fermi_level_per_eV_per_atom_of_its_element": {"Ti 3d": 1.15, "Rh 4d": 0.76, "Cu 3d": 0.092}}, "structure": {"cell": {"a": 3.081, "c": 15.452}, "sites": [["Ti", "1a", 0, 0, 0], ["Ti", "2g", 0, 0, 0.2004], ["Ti", "2g", 0, 0, 0.4018], ["Rh", "2h", 0.5, 0.5, 0.099], ["Rh", "2h", 0.5, 0.5, 0.2976], ["Cu", "1d", 0.5, 0.5, 0.5]], "relaxed_in": "r²SCAN", "starting_structure": "a calculated one from the Alexandria database"}, "ground_state": {"method": "r²SCAN", "program": "our DFT code", "energy_above_hull_meV_per_atom": 50, "magnetic_order": "antiferromagnetic"}, "notes_on_the_results": {"notes": ["Within 1.5 eV of the Fermi level the density of states, per eV and atom and averaged over about 0.1 eV, is highest (2.11) at +1.00 eV. It stays above half of that from +0.03 to +1.38 eV. Within 1.5 eV of the Fermi level it is lowest (0.28) at −1.35 eV.", "The remaining notes are on the crystal's structure and ground state.", "DFT often gives a metal weak moments that the real one lacks, so this one's may not be real."]}, "run_times": {"this_property": ["Our DFT code, r²SCAN single point with density of states (10 atoms, 432 k-points, 2,205-point k-mesh for the density of states, spin-polarised): 94 s on 16 vCPUs (AMD EPYC)."]}}